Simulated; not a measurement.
{"formula": "Rh3InSnSe2", "space_group": "R-3m", "property": "Seebeck coefficient against doping and temperature", "of": {"carriers": "holes"}, "method": {"name": "Boltzmann equation at a constant relaxation time, on HSE06's bands with spin–orbit coupling, as our own script fitted them to its levels and r²SCAN's", "program": "The DFT code and BoltzTraP2 26.3.1", "known_error": "In our tests on five undoped semimetals at 300 K, it had the wrong sign in two, and missed the measured coefficients by 8 to 79 μV/K, while it gave another, Fe₂VAl, a false gap of about 1 eV. In later tests with the DFT code on ScAs and WSi₂, whose bands overlap by over 1 eV, it had the right signs, and missed their small coefficients by up to 7 μV/K. Our only test on a doped crystal whose bands overlap by over 0.1 eV in r²SCAN was Cu₃SbSe₄, which is really a semiconductor, and there it missed measured coefficients by up to 370 μV/K."}, "notes": ["Each mass is that of one parabolic band with as many holes and the same conductivity or Seebeck coefficient. Those are of the holes alone, and count the undoped crystal's own among them.", "The values without an axis are for grains of all orientations side by side.", "While one sign of carrier conducts, the coefficient depends on how the relaxation time changes with energy, and not on its length. The second set of values has scattering in proportion to the density of states, which in doped crystals missed measurements by more, nearly always falling short, and sometimes had the wrong sign. Among undoped semimetals it had the measured sign in CoSi, NbP, NbAs, TaAs and ScAs, but on r²SCAN's bands not in Fe₂VAl.", "Doping only moves the Fermi level in the static crystal's bands, which is crude at 10²¹ per cm³. Phonon drag and polarons are left out, and whether the crystal can be so doped or so heated isn't calculated."], "caution": "Some of these results are doubtful; see the notes after them.", "structure": {"cell": {"a": 5.733, "c": 13.841}, "sites": [["Rh", "9d", 0.5, 0, 0.5], ["In", "3b", 0, 0, 0.5], ["Sn", "3a", 0, 0, 0], ["Se", "6c", 0, 0, 0.2909]], "relaxed_in": "r²SCAN", "starting_structure": "a calculated one, made by putting other elements into a structure from the Materials Project or the Crystallography Open Database and relaxing it with the learned potential PET-OMat"}, "values": {"net_doping_per_cm3": [1e+18, 1e+19, 1e+20, 1e+21], "seebeck_coefficient_microvolt_per_K": {"300 K": [-19, -19, -17, 19], "600 K": [-25, -25, -20, 36], "900 K": [-20, -19, -13, 43]}, "seebeck_coefficient_with_scattering_by_density_of_states_microvolt_per_K": {"300 K": [59, 60, 67, -9], "600 K": [82, 82, 78, -8], "900 K": [67, 67, 62, 2]}, "seebeck_coefficient_by_axis_microvolt_per_K": {"a": {"300 K": [-16, -16, -14, 17], "600 K": [-22, -21, -17, 31], "900 K": [-18, -17, -12, 37]}, "c": {"300 K": [-26, -26, -24, 25], "600 K": [-34, -33, -27, 46], "900 K": [-24, -23, -16, 56]}}, "conductivity_over_relaxation_time_1e18_per_ohm_m_s": {"300 K": [55, 55, 53, 75], "600 K": [58, 58, 57, 75], "900 K": [64, 64, 63, 77]}, "conductivity_over_relaxation_time_by_axis_1e18_per_ohm_m_s": {"a": {"300 K": [58, 58, 56, 78], "600 K": [61, 61, 60, 77], "900 K": [67, 67, 66, 79]}, "c": {"300 K": [49, 49, 47, 70], "600 K": [52, 52, 51, 71], "900 K": [58, 58, 58, 74]}}, "undoped_seebeck_coefficient_microvolt_per_K": {"300 K": -19, "600 K": -25, "900 K": -20}, "undoped_seebeck_coefficient_with_scattering_by_density_of_states_microvolt_per_K": {"300 K": 59, "600 K": 82, "900 K": 67}, "undoped_seebeck_coefficient_by_axis_microvolt_per_K": {"a": {"300 K": -16, "600 K": -22, "900 K": -18}, "c": {"300 K": -26, "600 K": -34, "900 K": -24}}, "undoped_conductivity_over_relaxation_time_1e18_per_ohm_m_s": {"300 K": 55, "600 K": 58, "900 K": 64}, "undoped_conductivity_over_relaxation_time_by_axis_1e18_per_ohm_m_s": {"a": {"300 K": 58, "600 K": 61, "900 K": 67}, "c": {"300 K": 49, "600 K": 52, "900 K": 58}}, "undoped_carriers_of_each_sign_per_cm3": {"300 K": 3.9e+20, "600 K": 4.4e+20, "900 K": 5.3e+20}, "fermi_level_below_the_valence_band_top_eV": {"300 K": [0.84, 0.85, 0.86, 1.11], "600 K": [0.87, 0.87, 0.88, 1.1], "900 K": [0.9, 0.9, 0.92, 1.1]}, "conductivity_mass_in_electron_masses": {"300 K": [0.28, 0.28, 0.29, 0.38], "600 K": [0.3, 0.3, 0.3, 0.38], "900 K": [0.32, 0.32, 0.32, 0.39]}, "seebeck_mass_in_electron_masses": {"300 K": [0.32, 0.32, 0.32, 0.65], "600 K": [0.35, 0.35, 0.36, 0.63], "900 K": [0.41, 0.41, 0.43, 0.64]}, "highest_power_factor_over_relaxation_time_1e10_W_per_m_K2_s": {"300 K": 2.8, "600 K": 9.4, "900 K": 15}, "doping_at_that_power_factor_per_cm3": {"300 K": 1e+21, "600 K": 1e+21, "900 K": 1e+21}, "seebeck_coefficient_at_that_power_factor_microvolt_per_K": {"300 K": 19, "600 K": 36, "900 K": 43}, "overlap_of_these_bands_eV": 0.93}, "ground_state": {"method": "r²SCAN", "program": "dft", "energy_above_hull_meV_per_atom": 27, "magnetic_order": "none"}, "notes_on_the_results": {"notes": ["The bands are r²SCAN's, corrected by a fit to HSE06's own levels at 55 k-points. Near the edges the fit misses a point that is left out of it by about 13 meV, on average.", "The bands have an overlap of 0.93 eV, against an overlap of 0.96 eV in r²SCAN with spin–orbit coupling. A narrow gap or an overlap can change much with the method, and these results with it. HSE06 was made self-consistent on a thin k-mesh, which can widen a narrow gap by about 0.05 eV.", "Within 0.3 eV of their top, the valence bands have maxima at the zone-boundary point k = (0, 0, 1.5) (one valley). Here k is in the reciprocal axes of the conventional cell. Valleys with a barrier of under 15 meV between them count as one.", "BoltzTraP2 interpolated the bands from 806 k-points that symmetry leaves distinct, and misses further points in and around the overlap by about 3 meV.", "If the real crystal has a gap, even HSE06 may leave it too narrow or closed, since the structure was relaxed without one, which can move the bonds that set it.", "The undoped crystal's own electrons and holes change the coefficient by 10 μV/K or more up to 10²⁰ per cm³ at 300 K, up to 10²⁰ at 600 K and up to 10²¹ at 900 K, and the second set's often at heavier doping and lower temperature too. Those values, of which some even have their sign reversed, hang on the overlap, and on giving electrons and holes the same relaxation time.", "The undoped values hang on the overlap, and the coefficient above all on the assumption that electrons and holes have the same relaxation time. At 300, 600 and 900 K the two sets disagree even in its sign, so the bands alone don't settle it.", "The highest power factor is sought among the dopings of 10¹⁷ to 10²¹ per cm³ that give the coefficient the carriers' own sign, and leave the Fermi level within 0.5 eV of the overlap. At 300, 600 and 900 K it is still rising at one of those limits. At 300, 600 and 900 K its coefficient is under 100 μV/K in size, so the carriers' own conduction of heat would leave a poor thermoelectric."]}, "run_times": {"this_property": ["r²SCAN+SOC single point with band energies, 11 runs (7 atoms, 432 k-points): from 12 s (bands at 6 k-points) to 28 s (bands at 129 k-points) on 16 vCPUs (AMD EPYC), summing to 3.9 min.", "Gaussian-process model of a hybrid's correction to the bands, 4 runs: 2 s each on 4 vCPUs (AMD EPYC), summing to 8 s.", "HSE06+SOC single point with band energies, 3 runs (7 atoms, 3×3×3 k-mesh, light settings): from 68 s to 84 s (both of those: bands at 15 k-points) on 16 vCPUs (AMD EPYC), summing to 3.8 min.", "BoltzTraP2, band interpolation and Boltzmann transport (7 atoms, 7 bands, 806 irreducible k-points): 36 s on 4 vCPUs (AMD EPYC).", "BoltzTraP2, band interpolation and search for valleys (7 atoms, 7 bands, 806 irreducible k-points): 28 s on 4 vCPUs (AMD EPYC).", "Together these used 2.1 vCPU-hours."]}}